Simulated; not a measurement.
{"material": "amorphous SiO₂/largely crystalline HfO₂ with an oxide layer of Ta, at 10.9×10¹⁴ cations/cm²", "family": "thinner and thicker dipole layers between amorphous silica and largely crystalline hafnia", "design": {"dopant": "Ta", "codopant": null, "share": 50, "cations": 12}, "added_cations_1e14_per_cm2": {"Ta": 10.88}, "method": "Learned potentials made this structure. NEP89 quenched the two films, and PET-MAD relaxed them, and then, with every mass set to 25 u, melted the middle of the stack at 5000 K, held it at 3200 K for 4.5 ps, cooled it to 1400 K in 9 ps and then to 100 K, and relaxed it. r²SCAN at 500 eV (PAW, Γ point, dipole correction) then relaxed it for up to 12 steps, towards 0.12 eV/Å. Atoms tagged 0 stayed where the potentials put them, and those tagged 2 moved as one body. The undoped stacks' and crystalline oxides' values were calculated beforehand in the DFT code, with the same PAW files. A threshold shift is the vacuum step of a blank, which is the same stack with a layer of HfO₂, less this stack's. The blank's layer has as many cations as this one. What HSE06 adds to the blank is taken from a blank with eight. No cell was tested for whether bonds still join the silica to the hafnia.", "check_against_measurements": "At this dose the method failed its check. With La, Al and Y, mean shifts from the blank were 0.37 V off, where predicting no shift gives 0.29, though the three came out in the measured order. From the stack with no layer, which wasn't the check's zero, they were 0.20 V off. The measured values were interpolated or scaled from other doses, and the other elements and quantities are unchecked at this one. Measured with Ta alone, in other stacks: about +0.1 V from a cap of unknown dose (Sato et al., VLSI Symposium 2008).", "limits": "There is no silicon channel, gate metal or fixed charge, and the layer was put at the interface by hand. The potentials have no explicit long-range electrostatics. PET-MAD's energies favour large dipoles more than r²SCAN's do, so it probably exaggerates differences between layers. The slab's free faces can set its gap. The melt's height is fixed by an assumed volume for each oxide, which the added thickness mostly repeats.", "note": "This is one small glass. Its step scatters from glass to glass by 0.6 to 1.2 V, depending on the layer, so only the mean of many is a prediction. A state's shares are as the DFT code divides it among the atoms, and another division would give other shares.", "zero_of_the_shifts": "The blank only adds HfO₂ to HfO₂, which should shift nothing, yet its vacuum step lies 0.41 ± 0.05 V from that of the stack with no layer, for an unknown cause. So the zero of these shifts is unsure by about that much, and those from the blank were mostly more negative than the measured ones. This layer's mean shift is negative from the blank and positive from the stack with no layer, so the calculation doesn't show which way it moves a threshold.", "threshold_shift_of_all_cells_V": {"mean": -0.365, "standard_error": 0.061, "cells": 128, "mean_from_the_stack_with_no_layer": 0.045}, "r2SCAN": {"vacuum_step_hafnia_less_silica_eV": -1.31, "slab_gap_eV": 3.966, "highest_filled_state_shares": {"O": 0.95, "Si": 0.0, "Hf": 0.04, "Ta": 0.01}, "lowest_empty_state_shares": {"O": 0.33, "Si": 0.01, "Hf": 0.01, "Ta": 0.64}, "threshold_shift_V": -0.56, "largest_force_left_eV_per_angstrom": 0.12, "dopants": {"Ta": {"effective_coordination_number": 5.06, "oxygen_bond_angstrom": 1.935, "share_of_its_oxygens_on_Si": 0.27, "share_of_its_oxygens_on_Hf": 0.4}}, "Si_O_Si_bridges": 41, "oxygens_on_one_Si": 15, "O_O_bonds": 0}, "structure_from_the_learned_potentials": {"cell_angstrom": [10.5, 10.5, 31.0], "elements": "O Si Si O Si Si O O O O O O O O Si Si O Si O O Si O Si O O O O O O O O O Si Si Si Si O Si O O O O O O O O O Si Si Si O O Si O Si Si Si O O Si O Si O O O O O O O O Si O O O O Hf O Hf Hf O O Hf O O Hf O O O O O O O O O Hf O O O O Hf Hf O Hf Hf Hf O O Hf O Hf O O Hf Hf Hf O Hf O Hf Hf O Hf O O O O O O O O O O O O Hf O O Hf O O Hf Hf O O O O O O O Ta O O O O O O O Ta O Ta O O Ta O O O Ta O Ta Ta O O Ta Ta O O Ta O O Ta Ta O O O O O", "tags": "001111010100100111101010100001111000001110011111100001000101111000001001212112212111211222221112121212211222212222211212111111122121111222211212111111111111111111111111111111111111111111", "positions_angstrom": [[3.792, 8.636, 7.606], [7.759, 6.128, 5.872], [9.737, 1.046, 9.415], [10.059, 7.133, 15.723], [0.347, 8.565, 8.953], [3.108, 8.853, 10.384], [2.529, 9.743, 5.676], [4.207, 4.958, 9.767], [0.84, 8.974, 7.48], [9.782, 7.318, 8.996], [9.82, 1.981, 8.008], [0.315, 0.647, 5.988], [1.73, 8.202, 9.747], [5.934, 2.507, 5.582], [5.158, 8.145, 8.347], [9.3, 3.037, 14.983], [8.296, 1.055, 10.07], [3.172, 1.197, 9.075], [9.683, 2.206, 16.284], [5.305, 6.587, 7.964], [9.596, 1.474, 17.73], [7.894, 6.068, 7.484], [5.064, 5.069, 11.144], [7.062, 10.428, 5.536], [6.604, 3.223, 9.332], [6.581, 5.103, 5.424], [7.075, 1.338, 7.734], [5.059, 8.904, 5.299], [7.426, 7.683, 5.464], [6.198, 1.758, 12.776], [4.623, 8.375, 9.867], [2.898, 2.559, 10.009], [7.583, 3.984, 10.365], [0.003, 4.905, 6.011], [1.467, 10.311, 6.761], [2.9, 5.617, 5.806], [6.392, 8.9, 7.604], [5.436, 4.038, 5.89], [4.547, 3.672, 11.931], [6.699, 10.433, 16.806], [5.98, 0.999, 10.434], [0.161, 3.307, 5.858], [8.515, 2.015, 5.685], [6.65, 5.14, 11.034], [2.962, 8.334, 11.915], [0.192, 1.638, 10.665], [10.042, 2.366, 13.674], [7.273, 1.3, 11.45], [6.101, 1.704, 8.97], [7.073, 1.446, 6.116], [10.377, 5.223, 7.61], [4.625, 1.343, 8.314], [3.629, 8.592, 5.97], [8.78, 4.829, 9.658], [6.535, 8.962, 5.965], [9.963, 1.967, 6.388], [4.356, 5.309, 8.229], [4.577, 8.59, 15.198], [9.2, 5.596, 5.29], [2.959, 3.319, 11.476], [3.04, 10.465, 10.148], [9.846, 5.629, 16.365], [10.172, 9.975, 9.402], [1.372, 5.433, 5.338], [4.016, 4.548, 5.218], [2.956, 5.472, 7.431], [5.168, 4.098, 7.505], [2.117, 0.875, 7.835], [7.926, 2.925, 11.556], [3.246, 7.139, 5.398], [9.157, 5.873, 8.463], [9.212, 8.007, 12.927], [4.274, 7.58, 25.782], [2.106, 1.514, 20.604], [0.776, 10.395, 25.737], [5.91, 0.256, 21.651], [7.662, 1.274, 21.854], [0.776, 3.775, 24.247], [4.276, 9.026, 24.26], [8.434, 2.058, 18.666], [6.028, 5.19, 23.765], [0.669, 3.114, 20.236], [6.648, 4.503, 19.86], [7.674, 6.686, 21.862], [4.275, 3.774, 24.249], [7.686, 2.962, 14.765], [3.039, 0.187, 16.843], [6.027, 10.44, 23.775], [0.775, 5.14, 25.722], [7.773, 10.394, 25.736], [7.778, 5.141, 25.722], [2.526, 5.188, 23.766], [0.812, 4.153, 22.021], [1.242, 9.386, 18.9], [2.708, 10.222, 21.68], [7.773, 2.336, 25.778], [2.57, 8.1, 20.827], [7.773, 7.581, 25.78], [4.144, 1.235, 22.099], [6.024, 6.436, 25.352], [6.768, 5.808, 18.095], [4.273, 2.334, 25.78], [0.776, 9.028, 24.262], [2.25, 0.518, 18.628], [7.81, 2.814, 20.41], [2.526, 2.66, 23.964], [9.526, 7.914, 23.97], [7.775, 9.027, 24.261], [9.524, 10.44, 23.78], [6.026, 5.448, 21.584], [6.024, 7.913, 23.969], [2.524, 10.441, 23.777], [9.524, 6.435, 25.352], [9.524, 1.193, 25.361], [2.525, 6.436, 25.352], [2.41, 7.174, 16.975], [9.484, 5.511, 21.653], [0.775, 2.336, 25.776], [9.337, 0.121, 21.747], [6.024, 1.189, 25.359], [4.344, 6.59, 21.622], [0.517, 8.116, 20.28], [0.587, 1.825, 18.428], [6.116, 9.311, 20.183], [0.715, 9.561, 21.977], [9.488, 4.209, 20.087], [7.718, 9.24, 22.12], [9.524, 2.661, 23.966], [4.279, 10.392, 25.734], [1.651, 9.014, 15.33], [4.276, 5.14, 25.722], [4.426, 9.205, 22.151], [0.653, 6.741, 21.981], [1.078, 7.066, 13.38], [2.434, 5.794, 21.455], [9.526, 5.188, 23.764], [6.023, 2.661, 23.966], [7.774, 3.776, 24.247], [2.526, 7.914, 23.97], [4.404, 4.036, 21.99], [3.991, 2.604, 20.633], [2.525, 1.191, 25.36], [2.53, 4.117, 19.99], [0.775, 7.581, 25.781], [3.829, 2.113, 18.529], [4.8, 2.579, 15.176], [3.236, 4.341, 17.021], [9.25, 9.386, 20.156], [0.602, 5.188, 17.283], [2.312, 5.732, 18.089], [6.314, 7.877, 13.102], [5.988, 3.908, 17.476], [7.844, 0.019, 12.373], [9.076, 9.582, 14.955], [4.516, 6.362, 11.831], [0.588, 10.166, 13.058], [9.91, 1.821, 21.018], [4.389, 8.137, 19.971], [9.297, 6.931, 20.097], [6.055, 3.185, 13.911], [7.674, 8.01, 18.254], [2.285, 2.224, 12.511], [7.984, 9.266, 16.795], [3.691, 10.157, 19.886], [5.868, 1.936, 20.334], [7.802, 4.079, 22.136], [7.804, 8.968, 13.499], [7.217, 8.074, 15.31], [0.18, 8.4, 14.394], [3.296, 8.846, 16.463], [4.302, 8.547, 18.099], [8.48, 5.521, 17.231], [5.606, 6.917, 14.691], [0.592, 1.377, 12.483], [5.7, 6.349, 16.495], [9.744, 4.578, 15.106], [4.503, 3.032, 17.032], [3.788, 6.367, 19.147], [3.673, 6.42, 14.254], [2.772, 6.553, 12.653], [7.728, 8.1, 20.425], [9.417, 10.388, 17.483], [2.276, 4.793, 11.821], [6.028, 5.106, 13.965], [6.155, 6.91, 19.868], [1.265, 6.258, 19.627]]}, "structure_after_r2SCAN": {"cell_angstrom": [10.5, 10.5, 31.0], "elements": "O Si Si O Si Si O O O O O O O O Si Si O Si O O Si O Si O O O O O O O O O Si Si Si Si O Si O O O O O O O O O Si Si Si O O Si O Si Si Si O O Si O Si O O O O O O O O Si O O O O Hf O Hf Hf O O Hf O O Hf O O O O O O O O O Hf O O O O Hf Hf O Hf Hf Hf O O Hf O Hf O O Hf Hf Hf O Hf O Hf Hf O Hf O O O O O O O O O O O O Hf O O Hf O O Hf Hf O O O O O O O Ta O O O O O O O Ta O Ta O O Ta O O O Ta O Ta Ta O O Ta Ta O O Ta O O Ta Ta O O O O O", "tags": "001111010100100111101010100001111000001110011111100001000101111000001001212112212111211222221112121212211222212222211212111111122121111222211212111111111111111111111111111111111111111111", "positions_angstrom": [[3.792, 8.636, 7.606], [7.759, 6.128, 5.872], [9.775, 1.104, 9.416], [10.203, 7.278, 15.642], [0.292, 8.602, 8.951], [3.093, 8.879, 10.391], [2.529, 9.743, 5.676], [4.147, 5.023, 9.766], [0.84, 8.974, 7.48], [9.762, 7.323, 8.996], [9.82, 1.981, 8.008], [0.315, 0.647, 5.988], [1.67, 8.293, 9.776], [5.934, 2.507, 5.582], [5.158, 8.145, 8.347], [9.454, 3.212, 14.711], [8.431, 1.476, 10.171], [3.178, 1.203, 9.065], [9.819, 2.346, 15.988], [5.305, 6.587, 7.964], [9.714, 1.67, 17.453], [7.894, 6.068, 7.484], [5.091, 5.194, 11.073], [7.062, 10.428, 5.536], [6.544, 3.237, 9.33], [6.581, 5.103, 5.424], [7.075, 1.338, 7.734], [5.059, 8.904, 5.299], [7.426, 7.683, 5.464], [6.198, 1.579, 12.758], [4.599, 8.39, 9.856], [2.995, 2.594, 9.966], [7.52, 4.066, 10.308], [0.003, 4.905, 6.011], [1.467, 10.311, 6.761], [2.9, 5.617, 5.806], [6.392, 8.9, 7.604], [5.436, 4.038, 5.89], [4.718, 3.722, 11.836], [6.78, 10.614, 16.477], [6.102, 0.913, 10.352], [0.161, 3.307, 5.858], [8.515, 2.015, 5.685], [6.642, 5.35, 10.772], [2.953, 8.352, 11.914], [0.416, 1.574, 10.545], [10.197, 2.516, 13.413], [7.277, 1.34, 11.45], [6.092, 1.712, 8.947], [7.073, 1.446, 6.116], [10.377, 5.223, 7.61], [4.625, 1.343, 8.314], [3.629, 8.592, 5.97], [8.808, 4.781, 9.631], [6.535, 8.962, 5.965], [9.963, 1.967, 6.388], [4.356, 5.309, 8.229], [4.675, 8.705, 14.892], [9.2, 5.596, 5.29], [3.107, 3.323, 11.44], [3.056, 10.494, 10.156], [10.015, 5.742, 16.196], [9.996, 9.983, 9.348], [1.372, 5.433, 5.338], [4.016, 4.548, 5.218], [2.956, 5.472, 7.431], [5.168, 4.098, 7.505], [2.117, 0.875, 7.835], [7.607, 3.14, 11.678], [3.246, 7.139, 5.398], [9.157, 5.873, 8.463], [9.365, 8.037, 12.759], [4.425, 7.968, 25.433], [2.26, 1.851, 20.25], [0.928, 10.783, 25.388], [6.057, 0.621, 21.303], [7.816, 1.622, 21.502], [0.927, 4.163, 23.898], [4.428, 9.414, 23.911], [8.58, 2.302, 18.389], [6.179, 5.578, 23.417], [0.791, 3.448, 19.85], [6.778, 4.834, 19.565], [7.829, 7.043, 21.553], [4.426, 4.162, 23.901], [7.855, 3.13, 14.469], [3.214, 0.379, 16.514], [6.179, 10.828, 23.427], [0.926, 5.528, 25.374], [7.925, 10.782, 25.388], [7.929, 5.529, 25.374], [2.677, 5.576, 23.418], [0.975, 4.513, 21.634], [1.43, 9.654, 18.533], [2.84, 10.609, 21.34], [7.924, 2.724, 25.429], [2.706, 8.442, 20.539], [7.924, 7.969, 25.432], [4.29, 1.606, 21.746], [6.176, 6.824, 25.004], [6.931, 6.067, 17.836], [4.425, 2.722, 25.432], [0.927, 9.416, 23.914], [2.418, 0.806, 18.269], [7.956, 3.154, 20.094], [2.678, 3.048, 23.616], [9.677, 8.302, 23.622], [7.927, 9.415, 23.912], [9.676, 10.828, 23.432], [6.158, 5.811, 21.276], [6.176, 8.301, 23.621], [2.676, 10.829, 23.429], [9.676, 6.823, 25.004], [9.675, 1.581, 25.013], [2.676, 6.824, 25.004], [2.579, 7.349, 16.753], [9.676, 5.852, 21.305], [0.927, 2.724, 25.428], [9.496, 0.466, 21.398], [6.176, 1.577, 25.01], [4.52, 7.014, 21.421], [0.666, 8.448, 19.944], [0.704, 2.04, 18.119], [6.269, 9.649, 19.86], [0.861, 9.938, 21.631], [9.615, 4.54, 19.738], [7.864, 9.604, 21.784], [9.676, 3.049, 23.618], [4.431, 10.78, 25.385], [1.785, 9.133, 15.115], [4.428, 5.528, 25.374], [4.575, 9.592, 21.799], [0.815, 7.108, 21.665], [1.112, 7.02, 13.34], [2.625, 6.186, 21.092], [9.677, 5.576, 23.416], [6.175, 3.049, 23.617], [7.925, 4.164, 23.899], [2.677, 8.302, 23.621], [4.498, 4.433, 21.606], [4.134, 2.95, 20.27], [2.676, 1.579, 25.011], [2.654, 4.409, 19.548], [0.927, 7.969, 25.432], [3.98, 2.372, 18.188], [4.968, 2.815, 14.864], [3.47, 4.631, 16.724], [9.391, 9.712, 19.825], [0.772, 5.261, 17.103], [2.47, 5.913, 17.869], [6.455, 7.936, 12.842], [6.183, 4.129, 17.217], [8.045, 0.084, 12.215], [9.204, 9.67, 14.738], [4.555, 6.457, 11.806], [0.711, 10.2, 12.932], [10.086, 2.18, 20.728], [4.539, 8.468, 19.733], [9.444, 7.26, 19.778], [6.239, 3.271, 13.559], [7.787, 8.213, 17.966], [2.506, 2.195, 12.472], [8.077, 9.466, 16.51], [3.828, 10.47, 19.549], [6.01, 2.286, 19.996], [7.955, 4.439, 21.798], [7.936, 9.004, 13.279], [7.319, 8.195, 15.062], [0.294, 8.48, 14.254], [3.452, 9.02, 16.207], [4.455, 8.742, 17.839], [8.635, 5.652, 17.024], [5.692, 7.012, 14.432], [0.788, 1.404, 12.373], [5.823, 6.518, 16.243], [9.921, 4.742, 14.892], [4.702, 3.29, 16.707], [3.857, 6.617, 19.062], [3.735, 6.422, 14.208], [2.8, 6.548, 12.638], [7.869, 8.419, 20.13], [9.494, 10.586, 17.218], [2.392, 4.755, 11.818], [6.155, 5.229, 13.718], [6.266, 7.231, 19.602], [1.363, 6.579, 19.324]]}, "run_times": ["melt and quench of 2 cells with the learned potential PET-MAD, 64 runs (186 atoms): 2,757 to 5,511 s each on 4 vCPUs (AMD EPYC, Intel Xeon).", "r²SCAN relaxation, 128 runs (186 atoms): 140 to 1,916 s each on 16 vCPUs (AMD EPYC, Intel Xeon).", "HSE06 single point, 4 runs (186 atoms): 699 to 1,373 s each on 16 vCPUs (AMD EPYC, Intel Xeon)."]}